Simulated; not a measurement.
{"formula": "Y2CoPdAl4", "space_group": "Amm2", "property": "relaxed structure and formation energy", "method": {"name": "r²SCAN", "program": "dft", "known_error": "On alloys and other crystals with few anions or none in our tests, it missed measured formation enthalpies by 0.05 eV per atom and volumes by 1.5% on average. Its competing phases and elements may have used any of our builds. Put on one zero, their energies agreed within 0.13 meV per atom in nine of ten, but about one magnetic run in fifty ended in another state."}, "notes": ["A learned potential took the relaxation's first steps, and DFT finished it. No distortion of lower symmetry was looked for, except any that an order of spins or orbitals brings, so the crystal may be unstable against one.", "The hull is built from a list of measured and predicted phases of these elements, in the same method. Most of those were relaxed by a learned potential and then loosely by DFT, which in a few left the potential's cell as it was.", "In our tests the cohesive energies of 22 transition metals missed by 0.4 eV per atom on average, and a compound carries its elements' errors in proportion.", "The states at the Fermi level are averaged over about 0.1 eV.", "A label such as Y1 counts that element's sites, in the structure's order.", "Our list of phases has no other structure of this formula, so none was compared.", "r²SCAN puts the magnetic metals Cr, Fe and Co too low in energy beside many of their compounds, so one that has been made can seem unstable, most of all where that element is among its competing phases. In our tests, the formation energies of CoSb, Co₂P, Zr₂Co, HfCo₂, FeGe, FeSi and Cr₃Si lay about 0.1 to 0.2 eV per atom above measured ones, but those of Pt's alloys with Cr or Fe (CrPt₃, FePt, FePt₃ and Fe₃Pt) lay about as far below."], "values": {"formation_energy_eV_per_atom": -0.658, "energy_above_hull_meV_per_atom": 46, "cohesive_energy_eV_per_atom": 4.59, "band_gap_eV": 0.0, "states_at_fermi_level_per_eV_per_atom": 0.61, "unenhanced_sommerfeld_coefficient_mJ_per_K2_per_mol_of_atoms": 1.43, "density_g_per_cm3": 5.07, "volume_Å3_per_atom": 18.48, "magnetic_order": "none", "dimensions_of_bonding": 3, "is_polar": true, "nearest_neighbours_Å": {"Co–Al": 2.43, "Pd–Al": 2.55, "Y–Co": 2.79, "Y–Pd": 2.86}, "neighbours": {"Y1": "3 Co (1 at 2.79 and 2 at 3.12 Å), 10 Al (4 at 3.09, 2 at 3.18 and 4 at 3.30 Å) and 2 Y at 3.72 Å", "Y2": "3 Pd (1 at 2.86 and 2 at 3.07 Å), 10 Al (4 at 3.17, 2 at 3.20 and 4 at 3.40 Å) and 2 Y at 3.72 Å", "Co": "6 Al (2 at 2.43 and 4 at 2.49 Å) and 3 Y (1 at 2.79 and 2 at 3.12 Å)", "Pd": "6 Al (2 at 2.55 and 4 at 2.57 Å) and 3 Y (1 at 2.86 and 2 at 3.07 Å)", "Al1": "2 Co at 2.49 Å, 1 Pd at 2.55 Å, 3 Al (1 at 2.60 and 2 at 2.87 Å) and 5 Y (2 at 3.17, 1 at 3.18 and 2 at 3.30 Å)", "Al2": "1 Co at 2.43 Å, 2 Pd at 2.57 Å, 3 Al (2 at 2.87 and 1 at 2.89 Å) and 5 Y (2 at 3.09, 1 at 3.20 and 2 at 3.40 Å) [1 more Al at 3.37 Å]"}, "lowest_mixture_of_other_formulas": [{"formula": "Y3PdAl5", "space_group": "P-62m", "share_of_atoms": 0.562, "formation_energy_eV_per_atom": -0.708, "structure_is_from": "Alexandria"}, {"formula": "CoAl", "space_group": "Pm-3m", "share_of_atoms": 0.25, "formation_energy_eV_per_atom": -0.537, "structure_is_from": "the Materials Project"}, {"formula": "YPdAl", "space_group": "Pnma", "share_of_atoms": 0.188, "formation_energy_eV_per_atom": -0.916, "structure_is_from": "the Materials Project"}], "energy_above_that_mixture_meV_per_atom": 46}, "structure": {"cell": {"a": 7.005, "b": 4.105, "c": 10.279}, "sites": [["Y", "2a", 0, 0, 0], ["Y", "2b", 0.5, 0, 0.1206], ["Co", "2a", 0, 0, 0.2715], ["Pd", "2b", 0.5, 0, 0.8425], ["Al", "4c", 0.1856, 0, 0.7174], ["Al", "4c", 0.2938, 0, 0.398]], "relaxed_in": "r²SCAN", "before_relaxation": {"source": "a calculated one from the Open Quantum Materials Database", "space_group": "Amm2", "cell": {"a": 7.072, "b": 4.1, "c": 10.226}, "sites": [["Y", "2a", 0, 0, 0], ["Y", "2b", 0.5, 0, 0.1219], ["Co", "2a", 0, 0, 0.2731], ["Pd", "2b", 0.5, 0, 0.8414], ["Al", "4c", 0.186, 0, 0.7146], ["Al", "4c", 0.2923, 0, 0.402]]}}, "notes_on_the_results": {"notes": ["The formation energy is relative to hcp Y (ferromagnetic in r²SCAN, unlike the real metal; the moments lower that metal by about 40 meV per Y atom), ferromagnetic fcc Co (lower in r²SCAN than its usual form), fcc Pd (ferromagnetic in r²SCAN, unlike the real metal; the moments lower that metal by about 10 meV per Pd atom) and fcc Al.", "No lower state came from starting with parallel or opposed spins."]}, "run_times": {"relaxation_and_ground_state": ["The learned potential PET-OMat, first guess at the structure, which DFT may not use (8 atoms): 10 s on 4 vCPUs (AMD EPYC).", "r²SCAN single point, 8 runs (8 atoms): from 12 s (300 k-points, light settings) to 38 s (240 k-points, spin-polarised, light settings) on 4 vCPUs (AMD EPYC), summing to 2.9 min.", "r²SCAN single point, 4 runs (16 atoms, spin-polarised, light settings): from 16 s (120 k-points) to 22 s (150 k-points) on 16 vCPUs (AMD EPYC), summing to 76 s.", "r²SCAN relaxation, 2 runs (8 atoms): 15 s (300 k-points, 6 steps) and 18 s (600 k-points, 5 steps) on 16 vCPUs (AMD EPYC).", "r²SCAN single point with band energies (8 atoms, 288 k-points, bands at 261 k-points): 14 s on 16 vCPUs (AMD EPYC).", "Together these used 45 vCPU-minutes."]}}